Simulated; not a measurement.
{"formula": "Zn2MnAl3S8", "space_group": "R-3m", "property": "plasma frequency and Fermi velocity", "method": {"name": "r²SCAN", "program": "The DFT code and BoltzTraP2 26.3.1", "known_error": "In our tests on 28 metals, its plasma frequencies missed the measured ones by 13% in the median and were mostly too high, most of all in the magnets Fe and FeSn, at 1.7 and 2.6 times the measured."}, "notes": ["BoltzTraP2 interpolated the bands from 231 irreducible k-points. The sums over the Fermi surface are at 300 K, without spin–orbit coupling. The plasma frequency is Drude's, unscreened. All electrons are taken to have one mean free path λ, which isn't calculated. Correlations that make electrons heavier are left out.", "These are the figures of the magnetic order that is given, and can change much with that order.", "The remaining notes are on the crystal's structure and ground state.", "Without a U, r²SCAN can turn an insulating sulfide or selenide with moments into a metal, as r²SCAN did GaV₄S₈ in our tests, though most such metals had no gap in HSE06 either.", "r²SCAN can give a metal moments that are too large, or that the real one lacks, and can choose the wrong order."], "caution": "The crystal's structure or ground state is in some doubt; see the notes after the results.", "structure": {"cell": {"a": 7.101, "c": 17.364}, "sites": [["Zn", "6c", 0, 0, 0.3755], ["Mn", "3a", 0, 0, 0], ["Al", "9d", 0.5, 0, 0.5], ["S", "6c", 0, 0, 0.241], ["S", "18h", 0.1554, 0.8446, 0.0879]], "relaxed_in": "r²SCAN", "starting_structure": "a calculated one, made by putting other elements into a structure from the Materials Project or the Crystallography Open Database and relaxing it with the learned potential PET-OMat"}, "values": {"plasma_frequency_eV": 1.19, "rms_fermi_velocity_1e5_m_per_s": 2.48, "resistivity_times_mean_free_path_1e-16_ohm_m2": 96.7, "lowest_plasma_frequency_eV": 1.05, "highest_plasma_frequency_eV": 1.42, "resistivity_times_mean_free_path_along_best_axis_1e-16_ohm_m2": 68.4, "resistivity_times_mean_free_path_along_worst_axis_1e-16_ohm_m2": 122, "spin_polarisation_of_current_percent": 100}, "ground_state": {"method": "r²SCAN", "program": "dft", "energy_above_hull_meV_per_atom": 13, "magnetic_order": "ferromagnetic"}, "notes_on_the_results": {"notes": ["The plasma frequency is 1.05 eV in the ab plane and 1.42 along c, with a root mean square of 1.19.", "The resistivity times λ is 122 × 10⁻¹⁶ Ω m² in the ab plane and 68.4 along c, with a harmonic mean of 96.7.", "The mean plasma frequency is 1.19 eV for the majority spin and 0.00 eV for the minority spin, which add in squares. In these sums the two spins have 0.16 and 0.00 states per eV and atom. With one relaxation time, the current's spin polarisation is 100%, in favour of the majority spin.", "The remaining notes are on the crystal's structure and ground state.", "The Mn ions lie on a symmetry axis and, by a rough count from the net moment, may have their d level partly filled. Uniform strains that split it led to no clearly lower state, but no run started from a Jahn–Teller distortion that alternates from ion to ion. So r²SCAN could have missed a gap that needs such a distortion, or an order of the orbitals or charges.", "The ground state's Fermi level lies about 0.4 eV below a gap of about 0.4 eV, with 1 hole between them for every 14 atoms."]}, "run_times": {"this_property": ["r²SCAN single point with band energies, 5 runs (14 atoms, 8×8×8 k-mesh, spin-polarised): from 18 s (bands at 44 k-points) to 39 s (bands at 320 k-points) on 16 vCPUs (AMD EPYC), summing to 2.5 min.", "BoltzTraP2, band interpolation and Boltzmann transport, 3 runs (14 atoms, 2 bands): from 2 s (44 irreducible k-points) to 2 s (231 irreducible k-points) on 4 vCPUs (Intel Xeon), summing to 6 s.", "Together these used 41 vCPU-minutes."]}}